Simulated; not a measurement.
{"formula": "YSc5N6", "space_group": "C2/m", "property": "electronic permittivity and Born charges", "method": {"name": "HSE06 perturbation theory, with the ions held, on the structure from r²SCAN", "program": "dft", "known_error": "In our tests of HSE06 on 19 crystals without moments, the electronic permittivity was typically 2% from the measured one, and at worst 35% too low."}, "notes": ["The indices and the reflectance, at normal incidence, hold well below the gap and above the vibrations, and the polarisability is by Clausius and Mossotti's relation. A single permittivity is a mean over directions, and the single index and the reflectance follow from the mean electronic permittivity. The principal indices are listed lowest first, and the birefringence is their spread.", "Tensors have x along a and y in the plane of a and b, and a Born tensor is that of the atom at its site's listed position, with a row for each direction of the field. An element's sites are numbered in the structure's order.", "The structure's stability wasn't tested in HSE06."], "caution": "Some of these results are doubtful; see the notes after them.", "structure": {"cell": {"a": 5.6, "b": 9.701, "c": 5.595, "beta": 109.46}, "sites": [["Y", "2a", 0, 0, 0], ["Sc", "2d", 0, 0.5, 0.5], ["Sc", "4g", 0, 0.3337, 0], ["Sc", "4h", 0, 0.1689, 0.5], ["N", "4i", 0.2582, 0, 0.7446], ["N", "8j", 0.2434, 0.3284, 0.7453]], "relaxed_in": "r²SCAN", "starting_structure": "a calculated one from the Alexandria database"}, "values": {"electronic_permittivity": 8.4, "refractive_index": 2.9, "principal_refractive_indices": [2.896, 2.897, 2.902], "birefringence": 0.006, "reflectance_below_the_gap": 0.237, "electronic_polarisability_Å3_per_formula_unit": 24.3, "electronic_permittivity_tensor": [[8.4, 0, 0.02], [0, 8.39, 0], [0.02, 0, 8.41]], "born_charges_e": [{"site": "Y", "mean": 4.3, "tensor": [[4.34, 0, 0.01], [0, 4.33, 0], [-0.02, 0, 4.22]]}, {"site": "Sc1", "mean": 3.93, "tensor": [[3.83, 0, -0.14], [0, 4.11, 0], [-0.12, 0, 3.86]]}, {"site": "Sc2", "mean": 3.95, "tensor": [[3.86, 0, 0.01], [0, 3.87, 0], [0.02, 0, 4.11]]}, {"site": "Sc3", "mean": 3.94, "tensor": [[4.05, 0, 0.07], [0, 3.89, 0], [0.07, 0, 3.87]]}, {"site": "N1", "mean": -4.04, "tensor": [[-4.02, 0, -0.06], [0, -4.05, 0], [-0.06, 0, -4.06]]}, {"site": "N2", "mean": -3.98, "tensor": [[-3.99, 0.01, 0.02], [0.03, -3.97, 0.03], [0.02, 0.03, -3.98]]}]}, "ground_state": {"method": "r²SCAN", "program": "dft", "energy_above_hull_meV_per_atom": 39, "magnetic_order": "none"}, "notes_on_the_results": {"notes": ["Where the gap without exact exchange is narrow or closed, as it is here, HSE06's electronic permittivity can be far off.", "The remaining notes are on the crystal's structure and ground state.", "In r²SCAN, a gap as narrow as this crystal's is often half the real one, or less."]}, "run_times": {"this_property": ["HSE06 single point (12 atoms, 4×4×4 k-mesh): 16 s on 16 vCPUs (AMD EPYC).", "HSE06 DFPT permittivity and Born charges with their ground state (12 atoms, 4×4×4 k-mesh, 6×6×6 k-mesh for the field's response in a reduced basis, 8×8×8 k-mesh for the sum of the electric susceptibility, 3×3×3 k-mesh for the exact exchange in that response): 26 min on 16 vCPUs (AMD EPYC).", "Together these used 7.1 vCPU-hours."]}}